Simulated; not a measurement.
{"formula": "C4HCl2NO2", "space_group": "P2_1/c", "property": "electric field gradients and quadrupole couplings", "method": {"name": "r²SCAN+rVV10", "program": "dft", "known_error": "In our tests on 74 crystals, 83 quadrupole couplings of various elements lay typically 10% from the measured ones, and within 25% four times in five, though small ones can be far off."}, "notes": ["The gradients are for atoms at rest. Vzz is the tensor's principal value of largest size. A coupling is the size of eQVzz/h, for the isotope's tabulated quadrupole moment Q (Stone, IAEA, INDC(NDS)-0833, 2021). A site's number counts its element's sites in the structure's order.", "Our tests had no ²H, and no ¹⁴N in a molecule. Where water or a CH₃, NH₃ or NH₄ group turns, a measured coupling is an average, and can be far smaller.", "The remaining notes are on the crystal's structure and ground state.", "In a crystal of molecules, the gap in r²SCAN+rVV10 was typically 35 to 45% narrower than by G₀W₀ in our tests."], "structure": {"cell": {"a": 6.992, "b": 8.007, "c": 10.065, "beta": 98.92}, "sites": [["C", "4e", 0.1114, 0.2317, 0.3625], ["C", "4e", 0.2309, 0.1799, 0.978], ["C", "4e", 0.2629, 0.0347, 0.5041], ["C", "4e", 0.3208, 0.2036, 0.5613], ["H", "4e", 0.0784, 0.5276, 0.8209], ["O", "4e", 0.011, 0.2076, 0.7656], ["O", "4e", 0.3131, 0.6001, 0.0509], ["N", "4e", 0.1379, 0.0637, 0.3859], ["Cl", "4e", 0.243, 0.5294, 0.4881], ["Cl", "4e", 0.4746, 0.228, 0.7056]], "relaxed_in": "r²SCAN+rVV10", "starting_structure": "a measured one from the Crystallography Open Database"}, "values": {"sites": {"C1": {"Vzz_1e21_V_per_m2": 3.48, "asymmetry": 0.41}, "C2": {"Vzz_1e21_V_per_m2": -2.43, "asymmetry": 0.68}, "C3": {"Vzz_1e21_V_per_m2": 3.37, "asymmetry": 0.53}, "C4": {"Vzz_1e21_V_per_m2": -2.49, "asymmetry": 0.61}, "H": {"Vzz_1e21_V_per_m2": 2.89, "asymmetry": 0.16, "isotope": "2H", "quadrupole_coupling_size_MHz": 0.2, "highest_NQR_line_MHz": 0.158}, "O1": {"Vzz_1e21_V_per_m2": -15.5, "asymmetry": 0.04, "isotope": "17O", "quadrupole_coupling_size_MHz": 9.6, "highest_NQR_line_MHz": 2.88}, "O2": {"Vzz_1e21_V_per_m2": -16.1, "asymmetry": 0.12, "isotope": "17O", "quadrupole_coupling_size_MHz": 9.96, "highest_NQR_line_MHz": 2.98}, "N": {"Vzz_1e21_V_per_m2": -6.61, "asymmetry": 0.26, "isotope": "14N", "quadrupole_coupling_size_MHz": 3.27, "highest_NQR_line_MHz": 2.67}, "Cl1": {"Vzz_1e21_V_per_m2": 36.9, "asymmetry": 0.2, "Vzz_axis": "towards a neighbouring C", "isotope": "35Cl", "quadrupole_coupling_size_MHz": 72.8, "highest_NQR_line_MHz": 36.6}, "Cl2": {"Vzz_1e21_V_per_m2": 36.6, "asymmetry": 0.23, "Vzz_axis": "towards a neighbouring C", "isotope": "35Cl", "quadrupole_coupling_size_MHz": 72.3, "highest_NQR_line_MHz": 36.5}}}, "ground_state": {"method": "r²SCAN+rVV10", "program": "dft", "energy_above_hull_meV_per_atom": 174, "magnetic_order": "none"}, "notes_on_the_results": {"notes": ["By Löwdin's projections, Cl1's p orbital along the axis of Vzz holds 1.23 electrons, and the two across it 1.91 each on average; Cl2's p orbital along the axis of Vzz holds 1.23 electrons, and the two across it 1.90 each on average. These counts move charge from anions to cations, so they compare only between sites with like neighbours, and to about 0.03 electron. In our tests such counts followed large changes of a gradient, but not always those of about 10%.", "The remaining notes are on the crystal's structure and ground state.", "Its volume ends 7% smaller than in the measured structure from which it began. The calculation leaves out thermal and zero-point expansion."]}, "run_times": {"this_property": ["r²SCAN+rVV10 single point with electric field gradients (40 atoms, 72 k-points): 14 s on 16 vCPUs (AMD EPYC).", "r²SCAN+rVV10 single point (40 atoms, 72 k-points): 17 s on 16 vCPUs (AMD EPYC).", "Together these used 8.3 vCPU-minutes."]}}